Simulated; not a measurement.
{"formula": "Sr2AgGa3", "space_group": "Fmmm", "property": "electric field gradients and quadrupole couplings", "method": {"name": "r²SCAN", "program": "dft", "known_error": "In our tests on 74 crystals, 83 quadrupole couplings of various elements lay typically 10% from the measured ones, and within 25% four times in five, though small ones can be far off."}, "notes": ["The gradients are for atoms at rest. Vzz is the tensor's principal value of largest size. A coupling is the size of eQVzz/h, for the isotope's tabulated quadrupole moment Q (Stone, IAEA, INDC(NDS)-0833, 2021). A site's number counts its element's sites in the structure's order."], "caution": "Some of these results are doubtful; see the notes after them.", "values": {"sites": {"Sr1": {"Vzz_1e21_V_per_m2": -1.29, "asymmetry": 0.96, "isotope": "87Sr", "quadrupole_coupling_size_MHz": 9.52, "highest_NQR_line_MHz": 1.46}, "Sr2": {"Vzz_1e21_V_per_m2": 0.97, "asymmetry": 0.75, "isotope": "87Sr", "quadrupole_coupling_size_MHz": 7.15, "highest_NQR_line_MHz": 1.14}, "Ag": {"Vzz_1e21_V_per_m2": 18.0, "asymmetry": 0.05}, "Ga1": {"Vzz_1e21_V_per_m2": 5.55, "asymmetry": 0.41, "Vzz_axis": "along a", "isotope": "69Ga", "quadrupole_coupling_size_MHz": 22.9, "highest_NQR_line_MHz": 11.8}, "Ga2": {"Vzz_1e21_V_per_m2": 7.76, "asymmetry": 0.37, "Vzz_axis": "along a", "isotope": "69Ga", "quadrupole_coupling_size_MHz": 32.1, "highest_NQR_line_MHz": 16.4}}}, "structure": {"cell": {"a": 8.734, "b": 9.039, "c": 15.625}, "sites": [["Sr", "8f", 0.25, 0.25, 0.25], ["Sr", "8g", 0.2363, 0, 0], ["Ag", "8i", 0, 0, 0.1677], ["Ga", "8i", 0, 0, 0.3384], ["Ga", "16m", 0, 0.2396, 0.4183]], "relaxed_in": "r²SCAN", "starting_structure": "a calculated one from the Alexandria database"}, "ground_state": {"method": "r²SCAN", "program": "dft", "energy_above_hull_meV_per_atom": 43, "magnetic_order": "none"}, "notes_on_the_results": {"notes": ["By Löwdin's projections, Ga1's p orbital along the axis of Vzz holds 0.80 electrons, and the two across it 0.81 each on average; Ga2's p orbital along the axis of Vzz holds 0.70 electrons, and the two across it 0.81 each on average. These counts move charge from anions to cations, so they compare only between sites with like neighbours, and to about 0.03 electron. In our tests an imbalance of under 0.2 electron followed the gradient poorly.", "At Sr1, Sr2 and Ag, a coarser mesh of k-points may change the gradient by up to a quarter, or by 0.04 × 10²¹ V/m² where it is small.", "Where the asymmetry is near 1, Vzz's sign and axis say little."]}, "run_times": {"this_property": ["r²SCAN single point with electric field gradients, 2 runs (12 atoms): 11 s (600 k-points) and 17 s (288 k-points) on 16 vCPUs.", "r²SCAN single point (12 atoms, 288 k-points): 21 s on 16 vCPUs (Intel Xeon).", "Together these used 13 vCPU-minutes."]}}